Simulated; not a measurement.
{"formula": "C6H3O2NCl2", "space_group": "P-1", "property": "effective masses", "method": {"name": "r²SCAN+rVV10 without spin–orbit coupling or phonons, as the bare bands' conductivity masses, averaged over each edge's carriers at 300 K", "program": "The DFT code and BoltzTraP2 26.3.1"}, "notes": ["A carrier's mass is the harmonic mean over directions.", "The distance to the next band is the least at one k-point, among the states within 0.1 eV of the edge.", "Coordinates of k are in the reciprocal axes of the conventional cell.", "The remaining notes are on the crystal's structure and ground state.", "Another structure of this formula may hold other molecules, as an isomer does, and then isn't a form of the same compound.", "In a crystal of molecules, the gap in r²SCAN+rVV10 was typically 35 to 45% narrower than by G₀W₀ in our tests."], "values": {"electron_mass_mₑ": 5.8, "electron_masses_by_direction_mₑ": {"at 13° from [01−1]": 3.6, "at 14° from the normal to the bc plane": 5.3, "at 17° from [011]": 19}, "electron_density_of_states_mass_mₑ": 7.0, "effective_density_of_conduction_states_at_300_K_per_cm3": 4.6e+20, "conduction_bottom_at": "zone-boundary point k = (0.5, 0.5, 0.5)", "distance_to_the_next_conduction_band_eV": 0.11, "hole_mass_mₑ": 6.1, "hole_masses_by_direction_mₑ": {"at 7° from [1−1−1]": 3.2, "at 18° from [11−1]": 7.0, "at 15° from [1−11]": 31}, "hole_density_of_states_mass_mₑ": 7.2, "effective_density_of_valence_states_at_300_K_per_cm3": 4.8e+20, "valence_top_at": "zone-boundary point k = (0, 0.5, 0)", "distance_to_the_next_valence_band_eV": 0.26}, "structure": {"cell": {"a": 7.087, "b": 7.193, "c": 8.155, "alpha": 71.31, "beta": 70.85, "gamma": 64.14}, "sites": [["C", "2i", 0.061, 0.2397, 0.1057], ["C", "2i", 0.0948, 0.7313, 0.1282], ["C", "2i", 0.102, 0.2503, 0.7536], ["C", "2i", 0.114, 0.734, 0.9534], ["C", "2i", 0.2563, 0.2206, 0.9859], ["C", "2i", 0.28, 0.2277, 0.8078], ["H", "2i", 0.0455, 0.2333, 0.2439], ["H", "2i", 0.2287, 0.7136, 0.1757], ["H", "2i", 0.3931, 0.2007, 0.0308], ["O", "2i", 0.0035, 0.1697, 0.5517], ["O", "2i", 0.2236, 0.3357, 0.4498], ["N", "2i", 0.1119, 0.2513, 0.5717], ["Cl", "2i", 0.3592, 0.7052, 0.8054], ["Cl", "2i", 0.4706, 0.8074, 0.3305]], "relaxed_in": "r²SCAN+rVV10", "starting_structure": "a measured one from the Crystallography Open Database"}, "ground_state": {"method": "r²SCAN+rVV10", "program": "dft", "energy_above_hull_meV_per_atom": 467, "magnetic_order": "none"}, "notes_on_the_results": {"notes": ["The remaining notes are on the crystal's structure and ground state.", "Another structure of this formula, a measured one (COD 4512760) in space group C2/c, lies 220 meV per atom below the crystal."], "on_the_method": {"known_error": "We have no test on crystals of molecules or on bands as narrow as its electrons' and holes', whose masses depend strongly on the functional, and whose real carriers often hop as small polarons."}}, "run_times": {"this_property": ["r²SCAN+rVV10 single point with band energies, 6 runs (28 atoms, 36 k-points): from 5 s (bands at 1 k-point) to 31 s (bands at 320 k-points) on 16 vCPUs (Intel Xeon), summing to 1.7 min.", "BoltzTraP2, band interpolation and Boltzmann transport (28 atoms, 4 bands, 346 irreducible k-points): 5 s on 4 vCPUs (AMD EPYC).", "Together these used 27 vCPU-minutes."]}}